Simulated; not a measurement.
{"formula": "LiSr2InI6", "space_group": "R3", "property": "relaxed structure and formation energy", "method": {"name": "r²SCAN+rVV10", "program": "our DFT code"}, "notes": ["A learned potential took the relaxation's first steps, and DFT finished it. No distortion of lower symmetry was looked for, except any that an order of spins or orbitals brings, so the crystal may be unstable against one.", "The values with spin–orbit coupling rest on a further run, with no atom moved. All the others leave it out. In our tests on six compounds, our DFT code and VASP differed by 0.01 eV per atom on average in the coupling's effect on the formation energy.", "The hull is built from a list of measured and predicted phases of these elements, in the same method. Most of those were relaxed by a learned potential and then loosely by DFT, which in a few left the potential's cell as it was.", "A label such as Sr1 counts that element's sites, in the structure's order.", "The formation energy is relative to bcc Li, fcc Sr (ferromagnetic in r²SCAN+rVV10, unlike the real metal; the moments lower that metal by about 8 meV per Sr atom), fcc In and solid I₂.", "Our list of phases has no other structure of this formula, so none was compared.", "The gap of a halide in r²SCAN+rVV10 is typically 25 to 35% too narrow, by our tests."], "structure": {"cell": {"a": 8.083, "c": 22.14}, "sites": [["Li", "3a", 0, 0, 0], ["Sr", "3a", 0, 0, 0.1877], ["Sr", "3a", 0, 0, 0.6772], ["In", "3a", 0, 0, 0.4923], ["I", "9b", 0.0241, 0.35, 0.5941], ["I", "9b", 0.0387, 0.6768, 0.7531]], "relaxed_in": "r²SCAN+rVV10", "before_relaxation": {"source": "a calculated one from the Alexandria database", "space_group": "R3", "cell": {"a": 8.237, "c": 22.451}, "sites": [["Li", "3a", 0, 0, 0], ["Sr", "3a", 0, 0, 0.1877], ["Sr", "3a", 0, 0, 0.6783], ["In", "3a", 0, 0, 0.4894], ["I", "9b", 0.0205, 0.341, 0.5929], ["I", "9b", 0.0471, 0.6809, 0.7518]]}}, "values": {"formation_energy_eV_per_atom": -1.49, "energy_above_hull_meV_per_atom": 54, "cohesive_energy_eV_per_atom": 3.18, "band_gap_eV": 3.31, "gap_is_direct": false, "least_direct_gap_eV": 3.36, "density_g_per_cm3": 4.21, "volume_Å3_per_atom": 41.76, "magnetic_order": "none", "formation_energy_with_spin_orbit_eV_per_atom": -1.473, "band_gap_with_spin_orbit_eV": 3.23, "least_direct_gap_with_spin_orbit_eV": 3.3, "dimensions_of_bonding": 3, "is_polar": true, "nearest_neighbours_Å": {"Li–I": 3.0, "Sr–I": 3.25, "In–I": 3.31}, "neighbours": {"Li": "6 I (3 at 3.00 and 3 at 3.09 Å) [LiI₆ octahedron, angles 86 to 94°]", "Sr1": "6 I (3 at 3.26 and 3 at 3.30 Å) [SrI₆ octahedron, angles 79 to 97°]", "Sr2": "6 I (3 at 3.25 and 3 at 3.30 Å) [SrI₆ octahedron, angles 81 to 96°]", "In": "6 I (3 at 3.31 and 3 at 3.55 Å) [InI₆ octahedron, angles 84 to 98°]", "I1": "1 Li at 3.00 Å, 2 Sr at 3.26 and 3.30 Å and 1 In at 3.55 Å", "I2": "1 Li at 3.09 Å, 2 Sr at 3.25 and 3.30 Å and 1 In at 3.31 Å"}, "lowest_mixture_of_other_formulas": [{"formula": "SrI2", "space_group": "Pnma", "share_of_atoms": 0.6, "formation_energy_eV_per_atom": -1.944, "structure_is_from": "the Materials Project"}, {"formula": "InI", "space_group": "Cmcm", "share_of_atoms": 0.2, "formation_energy_eV_per_atom": -0.522, "structure_is_from": "the Materials Project"}, {"formula": "LiI", "space_group": "Fm-3m", "share_of_atoms": 0.2, "formation_energy_eV_per_atom": -1.365, "structure_is_from": "the Materials Project"}], "energy_above_that_mixture_meV_per_atom": 54}, "notes_on_the_results": {"notes": ["Through its 6 I, Li shares a face with 1 Sr, edges with 3 Sr, and corners with 3 Sr and 6 In. Through its 6 I, Sr1 shares a face with 1 Li, edges with 3 In, and corners with 3 Li and 6 Sr (Sr–I–Sr 125 to 137°). Through its 6 I, Sr2 shares a face with 1 In, edges with 3 Li, and corners with 6 Sr (Sr–I–Sr 125 to 137°) and 3 In. Through its 6 I, In shares a face with 1 Sr, edges with 3 Sr, and corners with 6 Li and 3 Sr.", "No moments survive from a start with parallel spins.", "The band gap is indirect, from a point near k = (0, 0.3, 1.2) to the zone-boundary point k = (0, 0, 1.5). At their nearest, the two edges' k-points lie 0.28 Å⁻¹ apart. The least direct gap lies at the zone-boundary point k = (0, 0, 1.5). Here k is in the reciprocal axes of the conventional cell."], "on_the_method": {"known_error": "On compounds with a large volume per atom in our tests, it missed measured formation enthalpies by 0.06 eV per atom and volumes by 1.7% on average. Its competing phases and elements may have used any of our builds. Put on one zero, their energies agreed within 0.13 meV per atom in nine of ten, but about one magnetic run in fifty ended in another state."}}, "run_times": {"relaxation_and_ground_state": ["The learned potential PET-MAD, first guess at the structure, which DFT may not use (10 atoms): 13 s on 4 vCPUs (AMD EPYC).", "Our DFT code, r²SCAN+rVV10 single point, 2 runs (10 atoms): 15 s (16 k-points) and 20 s (25 k-points, spin-polarised) on 4 vCPUs (Intel Xeon).", "Our DFT code, r²SCAN+rVV10 relaxation (10 atoms, 25 k-points, 7 steps): 30 s on 4 vCPUs (Intel Xeon).", "Our DFT code, r²SCAN+rVV10 relaxation (10 atoms, 100 k-points, 2 steps): 14 s on 16 vCPUs (Intel Xeon).", "Our DFT code, r²SCAN+rVV10 single point with band energies, 2 runs (10 atoms, 25 k-points): 15 s (bands at 44 k-points) and 22 s (bands at 40 k-points) on 16 vCPUs (Intel Xeon).", "Our DFT code, r²SCAN+rVV10+SOC single point with band energies (10 atoms, 16 k-points, bands at 10 k-points): 19 s on 16 vCPUs (Intel Xeon).", "Together these used 24 vCPU-minutes."]}}